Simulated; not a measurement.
{"formula": "Na8GeAs4", "space_group": "Fd-3m", "property": "doping limits", "method": {"name": "r²SCAN supercells of the charged native defects, at one k-point, corrected for their size, and set against HSE06's band edges", "program": "VASP 6.6.1, with our DFT code for the band edges and the permittivity, and pydefect 0.10.1 for the correction", "known_error": "Where two crystals' limits differed by 0.75 eV or more, the one with the lower value had reached the higher measured carrier density in 26 of 26 p-type pairs, mostly against three oxides, and 36 of 47 n-type ones, and in wide gaps the limits can be too hopeful by 0.7 eV or more."}, "notes": ["A limit is the Fermi level at which the first of these native defects costs nothing, and says nothing of whether a dopant dissolves or is shallow."], "caution": "The crystal's structure or ground state is in some doubt; see the notes after the results.", "structure": {"origin_choice": 2, "cell": {"a": 13.732}, "sites": [["Na", "16c", 0, 0, 0], ["Na", "48f", 0.3986, 0.125, 0.125], ["Ge", "8a", 0.125, 0.125, 0.125], ["As", "32e", 0.2304, 0.2304, 0.2304]], "relaxed_in": "r²SCAN", "starting_structure": "a guess, made by putting other elements into another crystal's structure, and relaxing or resizing it with learned potentials"}, "values": {"host_band_gap_eV": 0.71, "p_type_limit_above_valence_band_eV": -0.01, "n_type_limit_below_conduction_band_eV": -0.78, "growth_for_these_limits": "the best for each doping"}, "ground_state": {"method": "r²SCAN", "program": "our DFT code", "energy_above_hull_meV_per_atom": 0, "magnetic_order": "none"}, "notes_on_the_results": {"notes": ["The limits are from vacancies of Na, Ge and As; interstitial Na, Ge and As; the antisites As on Na, As on Ge, Na on As, Ge on Na, Na on Ge and Ge on As. Net charges are in brackets, with any spin. With its electrons paired, each is taken at its usual charges, or, if it has none, at growing charges of both signs, up to one that is too great for it, and beyond 4 only as far as its ions' full charges lead. Unpaired electrons are tried where one of those states has a level for them. A listed state needn't be the defect's stable one anywhere in the gap, and at a high charge may include carriers that the host traps beside it. The supercell has 52 atoms, and its images lie 9.7 Å apart. There, at one mean-value k-point, away from Γ, VASP relaxed 91 defect structures with PBEsol, and then, with r²SCAN, each defect's best at each charge that it held. A relaxation stops, often at its first step in the second functional, once it is predicted to gain under 4 meV more in the first or 8 meV in the second, and that gain is counted. One that runs out of steps may have up to 50 meV left. The size correction (after Kumagai and Oba) uses a static permittivity of 10.3, from our DFT code's perturbation theory with r²SCAN. That functional gives this crystal a direct gap of only 0.44 eV, so the permittivity is a rough one, from a coarse k-mesh that avoids the points of high symmetry.", "Aligned by the mean electrostatic potential, HSE06's valence-band top lies 0.22 eV below r²SCAN's, and its conduction-band bottom 0.08 eV above r²SCAN's, whose gap is 0.40 eV with the supercell's settings. The chemical potentials are bounded by the crystal's competing phases, calculated in our DFT code with r²SCAN at 0 K. Any lower form of its own formula is ignored.", "p-type limit: −0.01 eV, counted from the valence-band top into the gap, and so inside the band. Only with the Fermi level there would interstitial As (3+), Ge on Na (+) and interstitial Na (+) cost nothing. By HSE06's edges that is too near the edge to tell whether p-type doping is hindered. This is in the growth that favours p-type doping most, with chemical potentials, counted from the elements at 0 K, of −0.64 eV for Na, −0.24 eV for Ge and −0.43 eV for As.", "In that growth, with the Fermi level at the valence-band top, the formation energies, in the order in which the donors would pin it, are 0.02 eV for interstitial As (3+), 0.01 eV for Ge on Na (+), 0.01 eV for interstitial Na (+), 0.26 eV for interstitial Ge (3+, spin 1/2), 0.19 eV for interstitial Ge (2+), 0.19 eV for interstitial As (2+, spin 1/2), 0.22 eV for As on Na (2+), 0.87 eV for interstitial Ge (4+), 0.31 eV for As on Ge (+), 1.07 eV for the As vacancy (3+), 0.38 eV for As on Na (+, spin 1/2), 0.87 eV for the As vacancy (2+, spin 1/2), 0.62 eV for interstitial As (+), 1.97 eV for Na on As (2+), 1.00 eV for the As vacancy (+) and 2.16 eV for Na on As (+, spin 1/2). Where a defect costs more at a greater charge, by these energies it never takes that charge with the Fermi level in the gap. Interstitial As (3+) has 2 As at 2.37 Å, and 2 As atoms have moved 0.7 to 0.9 Å towards it.", "n-type limit: −0.78 eV, counted from the conduction-band bottom into the gap, and so inside the band. Only with the Fermi level there would the Na vacancy (−) cost nothing. This is in the growth that favours n-type doping most, with chemical potentials, counted from the elements at 0 K, of −0.43 eV for Na, 0.00 eV for Ge and −0.92 eV for As, in equilibrium with elemental Ge and solid Na₃As from the Materials Project.", "In that growth, with the Fermi level at the conduction-band bottom, the formation energies, in the order in which the acceptors would pin it, are 0.78 eV for the Na vacancy (−), 3.33 eV for Na on Ge (3−), 2.45 eV for Na on Ge (2−, spin 1/2), 3.87 eV for interstitial As (3−), 3.88 eV for the Ge vacancy (3−, spin 1/2), 2.64 eV for As on Na (2−), 5.36 eV for the Ge vacancy (4−), 1.37 eV for Ge on As (−), 2.74 eV for interstitial As (2−, spin 1/2), 4.40 eV for the As vacancy (3−), 2.94 eV for the As vacancy (2−, spin 1/2), 3.14 eV for the Ge vacancy (2−, spin 1), 7.10 eV for As on Na (4−), 1.83 eV for interstitial As (−), 1.97 eV for the As vacancy (−, spin 1), 4.00 eV for Na on As (2−), 2.02 eV for As on Na (−, spin 1/2), 2.77 eV for Na on As (−, spin 1/2) and 2.94 eV for the Ge vacancy (−, spin 3/2). Where a defect costs more at a greater charge, by these energies it never takes that charge with the Fermi level in the gap. Around the Na vacancy (−), its 2 nearest Ge (at first 2.97 Å away) move about 0.1 Å inwards, its 6 nearest Na (at first 3.17 Å away) move about 0.2 Å inwards, and its 6 nearest As (at first 3.19 Å away) move about 0.05 Å outwards.", "As on Na (4+), As on Na (3+), Na on As (4+), Na on As (3+), Ge on Na (3+) and Ge on Na (2+) are left out, since each doesn't hold that charge here, and takes electrons from the valence band or from distant atoms. As on Na (3−), Na on As (4−) and Na on As (3−) are left out, since each doesn't hold that charge here, and gives electrons to the conduction band or to distant atoms. Whether a defect holds a charge was tested only in PBEsol or r²SCAN, so a state that is left out might be held with the Fermi level between r²SCAN's band edge and HSE06's. Both limits lie beyond r²SCAN's own band edges, so such a state could pin the Fermi level sooner. A hole or an electron in a wide orbital that is made of a band's own states is taken to move with that band's edge from r²SCAN to HSE06. The formation energies above include that change, which is 0.33 eV for the As vacancy (3−), 0.16 eV for the As vacancy (2−, spin 1/2), 0.16 eV for interstitial As (3−) and 0.16 eV for Na on As (2−). Far inside a band, a charge state that wasn't calculated can form first. So may one that the defect doesn't hold at the band's edge. Such a limit can therefore be too hopeful, by up to about 1 eV.", "The remaining notes are on the crystal's structure and ground state.", "In r²SCAN, a gap as narrow as this crystal's is often half the real one, or less."]}, "run_times": {"this_property": ["Our DFT code, r²SCAN single point (26 atoms, 16 k-points): 12 s on 4 vCPUs (Intel Xeon).", "Our DFT code, HSE06 single point with band energies (26 atoms, 3×3×3 k-mesh, bands at 1 k-point): 44 s on 32 vCPUs (AMD EPYC).", "Our DFT code, r²SCAN single point with band energies (26 atoms, 3×3×3 k-mesh, bands at 4 k-points): 25 s on 4 vCPUs (Intel Xeon).", "Our DFT code, r²SCAN DFPT permittivity and Born charges with their ground state (26 atoms, 16 k-points): 5.1 min on 16 vCPUs (AMD EPYC).", "Our DFT code, r²SCAN DFPT Γ-point phonons with their ground state (26 atoms, 16 k-points): 27 min on 16 vCPUs (Intel Xeon).", "pydefect, finite-size charge corrections, 130 runs: 1 to 4 s each on 4 vCPUs, summing to 4.7 min.", "Its runs, timed or not, include those on the perfect crystal, and any on an element, but not those behind its hull of competing phases."]}}